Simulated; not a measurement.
{"formula": "Ru2NiSi", "space_group": "P4/mmm", "property": "plasma frequency and Fermi velocity", "method": {"name": "r²SCAN", "program": "The DFT code and BoltzTraP2 26.3.1", "known_error": "In our tests on 28 metals, its plasma frequencies missed the measured ones by 13% in the median and were mostly too high, most of all in the magnets Fe and FeSn, at 1.7 and 2.6 times the measured."}, "notes": ["BoltzTraP2 interpolated the bands from 385 irreducible k-points. The sums over the Fermi surface are at 300 K, without spin–orbit coupling. The plasma frequency is Drude's, unscreened. All electrons are taken to have one mean free path λ, which isn't calculated. Correlations that make electrons heavier are left out."], "structure": {"cell": {"a": 4.096, "c": 2.894}, "sites": [["Ru", "2e", 0, 0.5, 0.5], ["Ni", "1a", 0, 0, 0], ["Si", "1c", 0.5, 0.5, 0]], "relaxed_in": "r²SCAN", "starting_structure": "a calculated one from the Alexandria database"}, "values": {"plasma_frequency_eV": 4.72, "rms_fermi_velocity_1e5_m_per_s": 4.44, "resistivity_times_mean_free_path_1e-16_ohm_m2": 10.1, "lowest_plasma_frequency_eV": 4.67, "highest_plasma_frequency_eV": 4.82, "resistivity_times_mean_free_path_along_best_axis_1e-16_ohm_m2": 9.2, "resistivity_times_mean_free_path_along_worst_axis_1e-16_ohm_m2": 10.6}, "ground_state": {"method": "r²SCAN", "program": "dft", "energy_above_hull_meV_per_atom": 63, "magnetic_order": "none"}, "notes_on_the_results": {"notes": ["The plasma frequency is 4.67 eV in the ab plane and 4.82 along c, with a root mean square of 4.72. On their own k-mesh, these sums have 0.53 states per eV and atom at the Fermi level.", "The resistivity times λ is 10.6 × 10⁻¹⁶ Ω m² in the ab plane and 9.20 along c, with a harmonic mean of 10.1."]}, "run_times": {"this_property": ["r²SCAN single point with band energies, 3 runs (4 atoms, 882 k-points): from 4 s (bands at 150 k-points) to 7 s (bands at 320 k-points) on 4 vCPUs (AMD EPYC), summing to 16 s.", "BoltzTraP2, band interpolation and Boltzmann transport, 2 runs (4 atoms): 8 s (4 bands, 150 irreducible k-points) and 9 s (5 bands, 385 irreducible k-points) on 4 vCPUs (AMD EPYC).", "Together these used 2.2 vCPU-minutes."]}}